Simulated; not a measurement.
{"formula": "C10H8N6Se2Zn", "space_group": "Cmce", "property": "point defect", "of": {"defect": "Zn vacancy"}, "method": {"name": "r²SCAN+rVV10 supercell at one k-point, searched from several starting structures in PBEsol, corrected for its size, and set against HSE06's band edges", "program": "VASP 6.6.1, with our DFT code for the band edges and the permittivity, and pydefect 0.10.1 for the correction"}, "notes": ["Charges from +2 to −2 were calculated, in a supercell of 108 atoms whose images lie 9.4 Å apart. There, at one mean-value k-point, away from Γ, VASP relaxed 14 defect structures with PBEsol, and then, with r²SCAN+rVV10, the best at each charge that the defect held. A relaxation stops, often at its first step in the second functional, once it is predicted to gain under 4 meV more in the first or 8 meV in the second, and that gain is counted. One that runs out of steps may have up to 50 meV left. The size correction (after Kumagai and Oba) uses a static permittivity of 3.9 to 5.6 by axis.", "Only the nearest neighbours are listed, so longer bonds may be left out.", "The remaining notes are on the crystal's structure and ground state.", "The gap in r²SCAN+rVV10 is typically 20 to 30% too narrow, by our tests."], "caution": "Some of these results are doubtful; see the notes after them.", "structure": {"cell": {"a": 9.405, "b": 15.651, "c": 8.78}, "sites": [["Zn", "4a", 0, 0, 0], ["C", "8e", 0.25, 0.0254, 0.25], ["C", "8e", 0.25, 0.1962, 0.25], ["C", "8f", 0, 0.1194, 0.7293], ["C", "16g", 0.1728, 0.15, 0.1445], ["N", "8f", 0, 0.1021, 0.86], ["N", "16g", 0.1672, 0.0645, 0.1482], ["H", "8e", 0.25, 0.2654, 0.25], ["H", "8e", 0.25, 0.4563, 0.25], ["H", "16g", 0.1129, 0.1814, 0.0553], ["Se", "8f", 0, 0.1435, 0.5339]], "relaxed_in": "r²SCAN+rVV10", "starting_structure": "a measured one from the Crystallography Open Database"}, "values": {"stable_charges": null, "transition_levels": null, "formation_energy_with_fermi_level_at_valence_band_top_eV": null, "formation_energy_with_fermi_level_in_mid_gap_eV": null}, "ground_state": {"method": "r²SCAN+rVV10", "program": "our DFT code", "energy_above_hull_meV_per_atom": 270, "magnetic_order": "none"}, "notes_on_the_results": {"notes": ["The band edges are HSE06's, by our DFT code, 3.0 eV apart. Aligned by the mean electrostatic potential, HSE06's valence-band top lies 0.35 eV below r²SCAN+rVV10's, and its conduction-band bottom 0.45 eV above r²SCAN+rVV10's, whose gap is 2.23 eV with the supercell's settings. Unless it is said below, a deep level stays put while those edges move, so its depth changes by that edge's shift.", "The defect's levels aren't settled, since at a charge of 0 and −2 a run didn't finish or didn't settle, and at a charge of +2 the whole cell rearranged. Started from the same rearrangement, the perfect supercell gains nothing that matters in PBEsol, so the rearrangement is the defect's own, and reaches too far for this cell.", "The study goes on without counting those runs of the defect, so none of the numbers below is settled. That leaves no calculated state at a charge of +2, though one there may be stable. It may lie far lower, so any formation energy below may be far too high, and any charge beyond those that were calculated is a guess. As the Fermi level rises through the gap, the defect's charge goes from +1 to 0, then −2. (+1/0) lies 0.55 eV above the valence-band top and 2.48 eV below the conduction-band bottom. (0/−2) isn't settled: at a charge of −1, its hole might trap itself in so polar a crystal, and no distortion that would trap it was calculated. Whatever that state's energy, the charges 0 and −2 cross 1.14 eV above the valence-band top and 1.89 eV below the conduction-band bottom. The charge of 0 may not be stable at all, since the state at a charge of −1 may lie lower.", "At a charge of 0, one N atom nearby moves 1.3 Å, and then has 1 C at 1.21 Å and 1 N at 1.35 Å, while 3 other N atoms move 0.8 to 0.9 Å. At a charge of +1, with one unpaired electron and 64% of the atoms' spin on two Se, one H atom nearby moves 1.3 Å towards the site, and then has 1 C at 1.09 Å, while 2 other H atoms move 0.8 Å, and two N have formed a bond of 1.35 Å. At a charge of −2, one N atom nearby moves 1.1 Å away from the site, and then has 1 C at 1.18 Å, while 5 other N atoms move 0.7 to 1.1 Å.", "Formation energy, not settled: 3.38 eV with the Fermi level in mid-gap (3.57 eV at the valence-band top and 0.34 eV at the conduction-band bottom), with a chemical potential, counted from the element at 0 K, of −1.53 eV for Zn, in equilibrium with elemental C, solid NH₃ from the Materials Project, solid ZnSe from the Materials Project, solid C₃H₆N₆ and solid Zn(NH₃)₂Se₄ from the Materials Project. By these energies the crystal can't form from H₂ and N₂ at 1000 K and 1 bar (−0.71 eV for H and −1.03 eV for N), so, of the growths that its competing phases allow, the one that needs the least of those gases is taken, whether or not it is the best. These energies put the crystal 270 meV per atom above its competing phases of other formulas, so it is taken as level with them, which narrows the chemical potentials' range or fixes them.", "At a charge of +1 the defect can capture an electron from the conduction-band bottom, which frees 2.48 eV. Its luminescence isn't settled, since its levels aren't, so these numbers are only for information. The atoms then move, by 10.5 amu^½ Å in mass-weighted distance, and give 0.84 eV to phonons, so the emission peaks at 1.65 eV. Of that relaxation, 0.17 eV is the correction for the cell's size, mostly for the ions' polarisation beyond it. The motion and its forces are only those within the cell. By the forces that set off that motion, the phonons' mean energy is 45 meV, and so the Huang–Rhys factor is 18. That makes the band 0.46 eV wide at half its height in the cold, and 0.55 eV at 300 K. The two states' parabolas cross 0.81 eV up, which is the classical barrier to capture without light. Any error in HSE06's gap passes into these energies.", "At a charge of +2, 0 and −2 at least one starting structure didn't settle, or rearranged the whole cell, and is left out.", "These further numbers aren't settled. A state at a charge of −1 isn't counted, since a carrier might trap itself more deeply. A state at a charge of +2 isn't counted, since the whole cell rearranged. If they are counted, then by r²SCAN+rVV10's own states, at +2, +1, 0, −1 and −2, the metastable (−1/−2) lies 0.02 eV above the valence-band top, and the uncounted state at a charge of +2 misses being stable by 0.11 eV.", "The remaining notes are on the crystal's structure and ground state.", "Its volume ends 6% smaller and its cell's b ends 6% shorter than in the measured structure from which it began. The calculation leaves out thermal and zero-point expansion."], "on_the_method": {"known_error": "This sort of defect wasn't checked systematically, but donors' levels deeper than 0.1 eV were 0.4 eV from measured ones on average, and anion vacancies' 0.6 eV; formation energies were 0.5 eV off for Schottky and Frenkel pairs, nearly all in halides, and a like calculation of neutral oxygen vacancies was 0.8 eV off."}}, "run_times": {"this_property": ["Our DFT code, r²SCAN single point (54 atoms, 16 k-points): 18 s on 4 vCPUs (AMD EPYC).", "Our DFT code, r²SCAN single point (54 atoms, 72 k-points): 13 s on 16 vCPUs (AMD EPYC).", "Our DFT code, r²SCAN single point with band energies, 3 runs (54 atoms): from 12 s (36 k-points, bands at 4 k-points) to 19 s (16 k-points, bands at 59 k-points) on 16 vCPUs (AMD EPYC), summing to 48 s.", "Our DFT code, HSE06 single point with band energies (54 atoms, 3×3×3 k-mesh, bands at 4 k-points): 4.2 min on 32 vCPUs (AMD EPYC).", "Our DFT code, r²SCAN DFPT Γ-point phonons, permittivity and Born charges with their ground state (54 atoms, 3×3×3 k-mesh, further k-points of its own for the field's response): 2.5 min on 16 vCPUs (AMD EPYC).", "pydefect, finite-size charge corrections, 19 runs: 2 to 4 s each on 4 vCPUs (AMD EPYC), summing to 49 s.", "Its runs, timed or not, include those on the perfect crystal, and any on an element, but not those behind its hull of competing phases."]}}